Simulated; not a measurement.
{"formula": "Mn3RhPd12", "space_group": "P4/mmm", "property": "electric field gradients and quadrupole couplings", "method": {"name": "r²SCAN", "program": "dft", "known_error": "In our tests on 74 crystals, none a known magnet or with a U, 83 quadrupole couplings lay typically 10% from the measured ones, but small ones can be far off, and in four salts with nearly degenerate d orbitals Fe's Mössbauer splittings were mostly 1.6 to 3 times too large."}, "notes": ["The gradients are those of the magnetic state, whose order, uneven filling of the orbitals or slight distortion can give a site a gradient or an asymmetry that the structure's symmetry forbids. An NQR line leaves out the hyperfine field of that order, which would split it.", "The remaining notes are on the crystal's structure and ground state.", "r²SCAN can give a metal moments that are too large, or that the real one lacks, and can choose the wrong order."], "caution": "Some of these results are doubtful; see the notes after them.", "structure": {"cell": {"a": 3.895, "c": 15.647}, "sites": [["Mn", "1a", 0, 0, 0], ["Mn", "2g", 0, 0, 0.2487], ["Rh", "1b", 0, 0, 0.5], ["Pd", "1c", 0.5, 0.5, 0], ["Pd", "1d", 0.5, 0.5, 0.5], ["Pd", "2h", 0.5, 0.5, 0.2503], ["Pd", "4i", 0, 0.5, 0.125], ["Pd", "4i", 0, 0.5, 0.3754]], "relaxed_in": "r²SCAN", "starting_structure": "a calculated one from the Alexandria database"}, "values": {"sites": null}, "ground_state": {"method": "r²SCAN", "program": "dft", "energy_above_hull_meV_per_atom": 29, "magnetic_order": "ferromagnetic"}, "notes_on_the_results": {"notes": ["The gradients are for atoms at rest. Vzz is the tensor's principal value of largest size, in 10²¹ V/m², and η its asymmetry. C_Q is the size of eQVzz/h, for ⁵⁵Mn, which has spin 5/2 and Q = +330 mb (Stone, IAEA, INDC(NDS)-0833, 2021). A site's number counts its element's sites in the structure's order. None is given as a value, since a gradient at Mn didn't settle.", "At Mn1, Vzz = −0.052 along c and η = 0, so ⁵⁵Mn has C_Q = 0.417 MHz and its highest NQR line at 0.125 MHz. A coarser mesh of k-points changes it by 35%.", "The gradient at Mn2 didn't settle, since its Vzz of about +0.06 changes by 0.04 on a coarser mesh of k-points.", "By Löwdin's projections, Mn1's d orbitals hold 5.44 electrons, and dxy + dx²−y² − (dxz + dyz)/2 − dz² is −0.01, with z along the axis of Vzz. These counts move charge from anions to cations, so they compare only between sites with like neighbours, and to about 0.03 electron. A positive imbalance makes Vzz more positive, but uneven p orbitals, which aren't counted, often outweigh it.", "Vzz at other sites: Rh −0.68, Pd1 −2.92, Pd2 −2.03, Pd3 −2.07, Pd4 −2.50, Pd5 −1.20.", "At another element's site that isn't called unsure, a coarser mesh of k-points may change the gradient by up to a quarter, or by 0.04 × 10²¹ V/m² where it is small.", "The remaining notes are on the crystal's structure and ground state.", "The ground state leaves out spin–orbit coupling, which is strong on Rh, and can change or remove the moments, and with them the order and any gap."]}, "run_times": {"this_property": ["r²SCAN single point with electric field gradients, 2 runs (16 atoms, spin-polarised): 65 s (392 k-points) and 82 s (768 k-points) on 16 vCPUs (Intel Xeon).", "r²SCAN single point (16 atoms, 1,152 k-points, spin-polarised): 3.4 min on 16 vCPUs (Intel Xeon).", "Together these used 93 vCPU-minutes."]}}